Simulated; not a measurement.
{"film": "NiAl", "face": "NiAl(100)", "precursor": "Ni(CH2CHCH2)Cp", "co_reactants": ["Al(C2H5)3"], "abbreviations": {"CpH": "cyclopentadiene, C5H6", "Cp": "cyclopentadienyl, C5H5"}, "about": "A calculated cycle of thermal atomic layer deposition (ALD), in growth on one face of the film itself, so it says nothing of nucleation on another material. Its values are calculated, and use a measurement only where they say so. The precursor and the process may never have been tried, and volatility wasn't calculated. * marks an adsorbed species, (g) a gas and (s) a solid. Formulas show which atoms are joined, and no multiple bonds.", "caveat": "In rev-vdW-DF2's tests of this slab with Cl, CO and an adatom, a finer k-mesh than the energies' moved an energy of adsorption by up to 0.02 eV (1.4%), a wider cell (where the site was the same) by 0.007 eV (0.4%), and more held layers by 0.03 eV (1.9%), where the percentages are of those energies' mean size.", "series": ["Thermal ALD on NiAl(100) with Al(C2H5)3, in which the metal's precursor changes", "Thermal ALD on NiAl(100) from Ni(CH2CHCH2)Cp, in which the co-reactant changes", "Thermal ALD from Ni(CH2CHCH2)Cp and Al(C2H5)3, in which the film or its face changes"], "conditions": "Ni(CH2CHCH2)Cp at 10 Pa for 2 s, then Al(C2H5)3 at 100 Pa for 10 s, each followed by 5 s in vacuum. Single Al(C2H5)3 units are in equilibrium with larger molecules, which are taken to land as such units with no barrier.", "method": {"slab": "The slab was cut from the crystal at rev-vdW-DF2's lattice (a = 2.881 Å), and is 8.6 Å thick, with its lowest 57% of atoms held and Al outermost. In rev-vdW-DF2 its surface energy is 26% above that of the lowest face that was tried, (110), at chemical potentials midway between those of the film's equilibria with its two neighbouring solids.", "dft": "Plane-wave PAW DFT in our DFT code. Each adsorbed fragment and each step was calculated alone on a slab about 11 to 14 Å wide. Learned potentials proposed poses and paths, and rev-vdW-DF2 gave the structures and the adsorbates' harmonic vibrations. r²SCAN+rVV10, optB88-vdW and RPBE are single points on those. optB88-vdW is close kin to rev-vdW-DF2, so their agreement shows little. RPBE has no dispersion, and can leave a molecule unbound on those structures, which acts as a false barrier to its landing, so its kinetics means little for bulky precursors.", "network": "The steps were listed by rule: the loss of each ligand, the scissions of small fragments, chosen transfers of H and of ligands, and the ways to volatile products. A step outside that list may be faster. A metal complex or silane that any of our cycles doses is taken only in the pose in which it lands, even where a step makes it on the face. Some have a form that is lower by 0.2 to about 2 eV, so such a step can be far too slow. A larger ligand breaks down only by the one or two routes that a rough search with the learned potential PET-MAD found easiest, and takes H in one order. That choice matters: for one Ru precursor, adding other cycles' carbon fragments cut the growth 7 to 600 times, and the precursor's own deposition thousands of times. The co-reactant by itself runs on all this cycle's steps, which depend on the precursor's ligands, so its own deposit, and whether growth counts as self-limited, can differ greatly between cycles on one face.", "rates": "Harmonic transition-state theory, on the adsorbates' own modes less a saddle's lowest, with those under 50 cm⁻¹ raised to that, and ideal gases with their full entropy. There's no tunnelling, and equivalent paths count once. Diffusion and a molecule's landing in its adsorbed state are assumed to have no barrier. An atom joins or leaves a solid, with no barrier, as a bare adatom. On a flat face a lone one usually lies well above the solid, so the last ligand may leave more easily at a real step or island. A metal atom can also do so with one of the face's O, as at a kink, and in a further run with one halogen. Either can give etching, which may or may not be real. Where DFT's layers of a compound film's own elements, or of Al or Zn, gather into islands, atoms also pass straight between those and the solids, which can speed etching as well as growth, though a step's values are a lone adatom's. Other atoms first have to leave theirs.", "simulation": "Our own mean-field rate equations, with 15 sites a nm² and nothing fitted to measurements, ran from the clean face for up to 100 cycles. Residues can go on building up for thousands, so even a growth that isn't marked as still changing may later fall, or stop. By-products never return, one with a metal, Si or B but no C or H leaves no faster than its vapour pressure in that functional allows (where it isn't also a reactant, and the calculated solids and 100 Pa of O2 can make it up; RPBE's is often many powers of ten above the others', and can give false etching), and the face keeps its structure. In a cycle, residues stay on top and block the face, and a solid that their chemical potentials favour is only noted. The precursor was also run by itself, on the steps that all its cycles on this face share, and once more with its metal's carbides, nitrides, oxides and phosphides free to grow and one atomic layer of the film within reach. Any carbon of its own can also become graphite, with no barrier, in a third such run, and in no other. In those three its own O, and its N except on a nitride, are crowded as its other fragments are. No other solid has a surface of its own, so the model can miss the growth of an oxide that ends a real window. The cycles ended sooner only where they repeated exactly, or were very slow to integrate. Any others are marked as still changing if their deposit varied by over 5% plus 0.005 atoms a nm² in the last 30, unless they swing. A swing's mean can depend on the time steps. The metal and each calculated compound of the film's two elements can grow, with no barrier to nucleation or to mixing, though a bare metal atom reaches a compound only through its pure solid, and one atomic layer of the earlier film can react in each cycle, or in the whole of a reactant's run by itself. Many windows rest on that depth. Bare foreign adatoms that are under 1e-20 a site name no solid, unless the face also holds islands of them, or bare carbon chains.", "crowding": "A fragment's binding weakens as in DFT's layers of it, or of one with the same two or more atoms other than H, and steeply beyond the densest, which a small cell can make too sharp for a large ligand. Any other, and NH3, is raised by the layer's spreading pressure times its van der Waals footprint, and if it's volatile by at most its binding. Any attraction in DFT's layers is left out, unless single atoms gather into islands. A gas with a calculated vapour pressure counts as volatile above 1e-4 Pa, a sharp switch that can itself start or stop the growth. Only this cycle's own layers lend their curves, so another cycle on this face may crowd the same fragment differently. A molecule that may lie on top of the layer takes almost no room, so one that evaporates slowly can pile up past a layer. A metal complex's saddle is raised as its reactants are, and any other by the mean of its two sides. There are no hydrogen bonds between unlike species, so NH3 and H2O are hindered too much. In 5678 of our rev-vdW-DF2 calculations of a fragment or a saddle in a layer of another, made after this rule was chosen, the mean rise was 0.52 eV, and 0.80 eV by this rule, whose mean error was 0.50 eV (77% of the rises' mean size). 40% of those layers were of O, CO, Cl or F, and 75% on pure metals. A full layer can jam, since a step's products need their whole size in it, which can give a false lack of growth. Growth can be very sensitive to those sizes: making one residue 7% smaller cut one cycle's a hundredfold, and giving fragments that differ only in H their own sizes, in place of one, moved some onsets by over 200 K, in several functionals alike. The model also assumes that H crowds only H, that bare metal atoms crowd only each other, that a co-reactant's own O, N, halogen, Si, B, Al or Zn species crowd only each other (but for O beside a halide or oxide precursor), and that all the rest crowd each other. In DFT's layers those groups do crowd each other. The assumption stands in for a real layer's defects and for reactions on top of it, so the groups' amounts can add up to more than a real face holds. One further run has a single group. Where a layer was calculated in two cells, and its lone fragment binds more strongly in the wider one than in the narrower, that gain is left out, as is any smaller repulsion."}, "checks_against_measurements": ["This model missed our pass mark against published processes (70% of each outcome right, and temperatures within 50 K, better than guessing their median and 75% in order). So did an earlier version, whose cases guided its changes. It ran at its own doses, on flat faces, and is fitted to no case, but wasn't built blind to any. Growth counted, self-limited or not, at any temperature that the paper tried, unless one foreign solid stayed favoured. The figures are rev-vdW-DF2's. Its new cases are too few for a pass. Of 6 processes that grew the metal, it grew it in 3, but all of those are just old cases with one more dose. In 6 that grew an oxide or a nitride, it grew no metal, but nothing else either. For 7 precursors, its temperatures of decomposition were a mean 219 K from the published ones (42% of the absolute temperature; +162 K with its sign), or 120 K (23%; +40 K) if their carbon can become graphite, against 85 K for guessing their median. Many of the published ones are only upper bounds, and one is disputed. On the old cases, which are no test of the changes, it grew the metal in 19 of the 24 that did (RPBE in 4, and rev-vdW-DF2 in 2 if every adsorbate crowds every other), and wrongly in 3 of the 11 that didn't. It was off by 78 K (16%; +58 K) in 18 lowest reported temperatures of growth, against 47 K for guessing, and by 267 K (50%; +255 K) in 8 of decomposition, or 126 K (24%; +37 K) with graphite, against 86 K. Temperatures outside 50 to 650 °C count as those ends, and without graphite 9 of the 15 precursors didn't decompose below 650 °C. Most of the processes that grew the metal burn the ligands of Ru, Rh or Ir, and none confirms the model's growth from a chloride, or of a silicide or an aluminide.", "The model also missed our pass mark on published processes for Co, Cu, Ni, Pt, W and four nitrides, with no silicide or aluminide among them. They were listed beforehand, but the model was then changed after runs on closely related cycles, and a few weren't calculated. In rev-vdW-DF2 it grew the metal in 13 of 15 that did (7 if every adsorbate crowds every other, and 4 in RPBE), though two of those were only a Cu precursor's own decomposition. The count stayed at 13 until more of nitrogen's steps were added, which made it 14, but that came after these results had been seen, so the gain is no test. It grew the metal in just 2 of 12 more that had been set aside as poorer tests. It grew a conducting nitride in 2 of 10 that did, and only from 450 °C. Of 28 that gave an oxide, another nitride or nothing, it wrongly grew the conductor in 11 (4 with that crowding), and nothing in 14. With O₂ or O₃ as the only co-reactant, all 12 processes of Co, Cu, Ni and W really gave oxides, but it gave the metal in 7. It was off by a mean 122 K (23% of the absolute temperature; +89 K with its sign) in 11 lowest reported temperatures of growth, most of all on the nitrides, against 79 K for guessing their median. In 11 temperatures of decomposition, many only bounds and none on Cu or Ni, it was off by 264 K (51%; +264 K), or 135 K (26%; +84 K) with graphite, against 66 K. Those figures count as 650 °C the 2 that didn't grow below that, and the 7 that didn't decompose (1 with graphite).", "Against the tabulated enthalpies of 26 whole reactions of 12 precursors (halides, carbonyls and RuO₄), for each molecule of precursor, the mean absolute error was 1.57 eV (47% of the mean size) in rev-vdW-DF2, 1.59 (47%) in r²SCAN+rVV10, 1.94 (57%) in optB88-vdW and 1.76 (52%) in RPBE. Every one was too far uphill in every method, so the methods' spread doesn't show this error. VASP repeated three of them in all but RPBE, and was a further 0.05 to 0.36 eV uphill (2% to 13% of the error). In rev-vdW-DF2, 93 differences between them of over 0.3 eV (5.1 on average) were 15% off, and 95% had the right sign. So rev-vdW-DF2 missed our pass mark (0.5 eV and 15%). For 3 that burn two precursors' ligands, the mean absolute error was 5.53 eV (8.9% of the mean size) in rev-vdW-DF2, 4.46 (7.1%) in r²SCAN+rVV10, 5.67 (9.1%) in optB88-vdW and 4.88 (7.8%) in RPBE. So rev-vdW-DF2 missed our pass mark (the same).", "Against 15 barriers of small molecules on Ru, Rh, Ir and NiAl, derived from measurements (three are those of functionals that match molecular beams, one of them RPBE), the mean absolute error was 0.41 eV (46% of the mean size) in rev-vdW-DF2, 0.50 (55%) in r²SCAN+rVV10, 0.35 (39%) in optB88-vdW and 0.16 (18%) in RPBE. On average rev-vdW-DF2 put the 7 from the gas 0.56 eV (77%) too low, the 5 splittings on the surface 0.29 eV (31%) too low and the 3 recombinations 0.28 eV (22%) too high. In rev-vdW-DF2, 29 differences between them of over 0.2 eV (0.87 on average) were 58% off, and 86% had the right sign. So rev-vdW-DF2 missed our pass mark (0.2 eV and 25%, with differences under 50% off and 85% right in sign). RPBE met it. Trends between faces are barely tested. No measured case had a halogen, a precursor or a large ligand, or was on Mo or a silicide.", "Against 9 binding energies of H, O and small molecules on Ru, Rh and Ir, derived from measurements, the mean absolute error was 0.33 eV (29% of the mean size) in rev-vdW-DF2, 0.49 (43%) in r²SCAN+rVV10, 0.33 (29%) in optB88-vdW and 0.29 (25%) in RPBE. In rev-vdW-DF2, all of them were too strong. RPBE's error is mostly that of NH₃ and two alkanes, which it binds too weakly or not at all. In rev-vdW-DF2, 7 differences between them of over 0.2 eV (0.61 on average) were 25% off, and 100% had the right sign. So rev-vdW-DF2 missed our pass mark (0.2 eV and 25%, with differences under 50% off and 85% right in sign). Trends between faces are barely tested. No measured case had a halogen, a precursor or a large ligand, or was on Mo or a compound."], "this_network": {"fragments": 52, "steps": {"with a saddle": 73, "with no saddle on their lowest proposed path": 3, "with an estimated top": 2}, "layers": 12}, "how_steps_are_given": "Each functional's list is the reaction energy and the barrier (electronic, in eV), and log10 of the rate constant per second at 200, 300 and 400 °C. All are for the bare face, and count from reactants that lie apart, so crowding changes them. A rate is the constant times each reactant's coverage, and a landing's is for one site at its dose's pressure. The bonds and the prefactor are rev-vdW-DF2's, and the prefactor goes with the electronic barrier at 300 °C. The lists of fastest steps rank only scissions, chosen transfers and desorption, and not additions or most other reverse steps, which may be faster.", "cycle": {"simulation": "rev-vdW-DF2's at 175 °C", "outcome": "growth, off the film's composition, with solid C favoured; the co-reactant by itself, from the clean face, goes on depositing its own metal", "its last cycle's balance for each Ni atom, to two figures, without traces but with side reactions, which an endless supply of gas can make huge": "1.2 Ni(CH2CHCH2)Cp(g) + 3 Al(C2H5)3(g) → 0.2 Ni5Al3(s) + 1.2 Al(C2H5)2Cp(g) + 1.2 Al(CH2CHCH2)(C2H5)2(g) + 4 C2H4(g) + 0.22 C2H6(g) + 1.9 H2(g)", "doubt": "For its gases to leave at 175 °C, the model's crowding has to weaken their binding: Al(C2H5)2Cp's by at least 1.0 eV. On a real face they may stay, or react in another way.", "route": "One closed route along that cycle's net flows, for one unit of Ni5Al3. Others run beside it, so its net reaction needn't be the balance.", "net": {"reaction": "5 Ni(CH2CHCH2)Cp(g) + 13 Al(C2H5)3(g) → Ni5Al3(s) + 5 Al(C2H5)2Cp(g) + 5 Al(CH2CHCH2)(C2H5)2(g) + 19 C2H4(g) + 19/2 H2(g)", "electronic energy, and free energy at 200, 300 and 400 °C with each gas at 1 bar, in eV": {"rev-vdW-DF2": [7.78, -6.95, -9.52, -12.06], "r²SCAN+rVV10": [9.59, -5.14, -7.72, -10.26], "optB88-vdW": [7.6, -7.13, -9.71, -12.25], "RPBE": [7.53, -7.2, -9.78, -12.32]}, "agreement": "The functionals agree on the sign at 300 °C, where they differ by up to 2.06 eV, or 22% of its mean size.", "by_other_methods": {"about": "Enthalpy at 298 K, partly from measurement. The gases and the solid's free atoms are in each method, in Gaussians, with rev-vdW-DF2's vibrations. The atoms condense by their elements' measured enthalpies of sublimation (CRC Handbook, 2000), and a compound forms from its elements in rev-vdW-DF2. It has no spin–orbit coupling, whose lowering of a heavy atom would put deposition further downhill. No rate or simulation uses it. Against the tabulated enthalpies of 12 reductions of gaseous halides and oxides by H₂, the mean absolute error was 0.46 eV (20% of the mean size) in ωB97M-V, 0.55 (23%) in ωB97M(2) and 0.35 (15%) in CCSD(T). So ωB97M-V missed our pass mark (0.5 eV and 15%). On the 26 reactions by which the slabs' methods were checked, the mean absolute error was 0.72 eV (21% of the mean size) in ωB97M-V, 0.85 (25%) in ωB97M(2) and 0.32 (9.4%) in CCSD(T). On the 3 that burn ligands, the mean absolute error was 1.68 eV (2.7% of the mean size) in ωB97M-V, 1.68 (2.7%) in ωB97M(2) and 0.32 (2.1%) in CCSD(T) (on the 1 that gave a value). No scored case had Rh or Ir. The double hybrid ωB97M(2) can break down on Ni and Co complexes: it gives 4.0 eV for Ni(CO)4 → Ni + 4 CO, over twice CCSD(T)'s 1.9. No scored case had Co.", "enthalpy_at_25_°C_eV": {"CCSD(T)": 8.08, "ωB97M-V": 3.34, "ωB97M(2)": 13.65}}}, "doses": [{"dose": "Ni(CH2CHCH2)Cp", "sum": "5 Ni(CH2CHCH2)Cp(g) + 10 Al(C2H5)* → 5 Al(C2H5)(Cp)* + 5 Al(CH2CHCH2)(C2H5)* + 5 Ni*", "steps": [{"step": "Ni(CH2CHCH2)Cp(g) → Ni(CH2CHCH2)(Cp)*", "times": "5", "rev-vdW-DF2": [-3.69, 0.0, 3.8, 3.8, 3.7], "r²SCAN+rVV10": [-3.88, 0.0, 3.8, 3.8, 3.7], "optB88-vdW": [-3.78, 0.0, 3.8, 3.8, 3.7], "RPBE": [-1.91, 0.0, 3.8, 3.8, 3.7]}, {"step": "Ni(CH2CHCH2)(Cp)* → Ni(Cp)* + CH2CHCH2*", "times": "5", "rev-vdW-DF2": [-1.28, 0.13, 11.3, 11.5, 11.6], "r²SCAN+rVV10": [-1.33, 0.15, 11.1, 11.3, 11.5], "optB88-vdW": [-1.28, 0.11, 11.5, 11.7, 11.8], "RPBE": [-1.71, 0.19, 10.7, 11.0, 11.2], "bonds_at_the_saddle": "Ni–C 3.27 Å", "log10_prefactor": 12.6}, {"step": "Ni(Cp)* → Ni* + (Cp)*", "times": "5", "rev-vdW-DF2": [-0.01, 1.02, 2.1, 3.9, 5.2], "r²SCAN+rVV10": [0.29, 1.28, -0.7, 1.6, 3.2], "optB88-vdW": [-0.15, 0.91, 3.3, 4.9, 6.0], "RPBE": [0.19, 1.13, 1.0, 3.0, 4.4], "bonds_at_the_saddle": "Ni–C 2.11 Å", "log10_prefactor": 12.9}, {"step": "Al(C2H5)* + (Cp)* → Al(C2H5)(Cp)*", "times": "5", "rev-vdW-DF2": [1.07, 1.46, -2.3, 0.4, 2.2], "r²SCAN+rVV10": [1.25, 1.62, -4.0, -1.1, 1.0], "optB88-vdW": [1.03, 1.45, -2.2, 0.4, 2.2], "RPBE": [1.35, 1.67, -4.5, -1.5, 0.6], "bonds_at_the_saddle": "Al–C 2.42 Å", "log10_prefactor": 13.2}, {"step": "Al(C2H5)* + CH2CHCH2* → Al(CH2CHCH2)(C2H5)*", "times": "5", "rev-vdW-DF2": [0.74, 0.9, 3.0, 4.7, 5.9], "r²SCAN+rVV10": [0.68, 0.96, 2.3, 4.1, 5.4], "optB88-vdW": [0.79, 0.89, 3.1, 4.7, 5.9], "RPBE": [0.92, 1.02, 1.7, 3.6, 4.9], "bonds_at_the_saddle": "Al–C 3.60 Å", "log10_prefactor": 12.6}]}, {"dose": "Al(C2H5)3", "sum": "13 Al(C2H5)3(g) + 5 Al(C2H5)(Cp)* + 5 Al(CH2CHCH2)(C2H5)* + 5 Ni* → Ni5Al3(s) + 5 Al(C2H5)2Cp(g) + 5 Al(CH2CHCH2)(C2H5)2(g) + 10 Al(C2H5)* + 19 C2H4(g) + 19/2 H2(g)", "steps": [{"step": "Al(C2H5)3(g) → Al(C2H5)3*", "times": "13", "rev-vdW-DF2": [-1.5, 0.0, 4.9, 4.8, 4.8], "r²SCAN+rVV10": [-1.7, 0.0, 4.9, 4.8, 4.8], "optB88-vdW": [-1.53, 0.0, 4.9, 4.8, 4.8], "RPBE": [-0.19, 0.0, 0.9, 0.8, 0.7]}, {"step": "Al(C2H5)3* → Al(C2H5)2* + C2H5*", "times": "13", "note": "Its lowest proposed path had no saddle. Any further barrier is the height of a pose on that path over the lowest one. In DFT further bonds parted beyond its top.", "rev-vdW-DF2": [-1.06, 0.0, 13.0, 13.1, 13.1], "r²SCAN+rVV10": [-1.05, 0.0, 13.0, 13.1, 13.1], "optB88-vdW": [-1.06, 0.0, 13.0, 13.1, 13.1], "RPBE": [-1.25, 0.0, 13.0, 13.1, 13.1], "log10_prefactor": 13.1}, {"step": "Al(C2H5)2* → Al(C2H5)* + C2H5*", "times": "13", "rev-vdW-DF2": [-0.82, 0.1, 11.3, 11.5, 11.6], "r²SCAN+rVV10": [-0.79, 0.21, 10.2, 10.6, 10.8], "optB88-vdW": [-0.87, 0.07, 11.6, 11.8, 11.9], "RPBE": [-1.02, 0.09, 11.5, 11.6, 11.7], "bonds_at_the_saddle": "Al–C 2.99 Å", "log10_prefactor": 12.4}, {"step": "Al(C2H5)* → Al* + C2H5*", "times": "3", "rev-vdW-DF2": [-0.29, 0.66, 5.3, 6.5, 7.3], "r²SCAN+rVV10": [-0.33, 0.71, 4.9, 6.1, 7.0], "optB88-vdW": [-0.28, 0.71, 4.9, 6.1, 7.0], "RPBE": [0.02, 1.06, 1.1, 3.0, 4.3], "bonds_at_the_saddle": "Al–C 2.70 Å", "log10_prefactor": 12.4}, {"step": "Al(C2H5)(Cp)* + C2H5* → Al(C2H5)2(Cp)*", "times": "5", "rev-vdW-DF2": [0.33, 0.76, 4.2, 5.6, 6.6], "r²SCAN+rVV10": [0.19, 0.63, 5.5, 6.7, 7.5], "optB88-vdW": [0.37, 0.79, 3.8, 5.3, 6.3], "RPBE": [0.51, 0.95, 2.2, 3.9, 5.1], "bonds_at_the_saddle": "Al–C 3.60 Å", "log10_prefactor": 12.3}, {"step": "Al(C2H5)2(Cp)* → Al(C2H5)2Cp(g)", "times": "5", "rev-vdW-DF2": [2.9, 2.9, -11.0, -5.5, -1.7], "r²SCAN+rVV10": [3.04, 3.04, -12.5, -6.8, -2.8], "optB88-vdW": [2.99, 2.99, -11.9, -6.3, -2.4], "RPBE": [1.11, 1.11, 8.0, 10.2, 11.7], "log10_prefactor": 20.0}, {"step": "Al(CH2CHCH2)(C2H5)* + C2H5* → Al(CH2CHCH2)(C2H5)2*", "times": "5", "rev-vdW-DF2": [0.71, -0.7, 1.6, 3.1], "r²SCAN+rVV10": [0.76, 1.32, -1.5, 0.9, 2.5], "optB88-vdW": [0.66, 1.21, -0.3, 1.8, 3.4], "RPBE": [1.01, 1.5, -3.5, -0.8, 1.1], "bonds_at_the_saddle": "Al–C 3.55 Å", "log10_prefactor": 12.4}, {"step": "Al(CH2CHCH2)(C2H5)2* → Al(CH2CHCH2)(C2H5)2(g)", "times": "5", "rev-vdW-DF2": [2.78, 2.78, -9.9, -4.7, -1.1], "r²SCAN+rVV10": [2.91, 2.91, -11.4, -5.9, -2.1], "optB88-vdW": [2.89, 2.89, -11.1, -5.7, -1.9], "RPBE": [1.22, 1.22, 6.7, 9.0, 10.5], "log10_prefactor": 19.7}, {"step": "C2H5* → C2H4* + H*", "times": "19", "rev-vdW-DF2": [-0.39, 1.01, 2.9, 4.5, 5.6], "r²SCAN+rVV10": [-0.39, 1.05, 2.6, 4.2, 5.3], "optB88-vdW": [-0.44, 1.07, 2.3, 4.0, 5.1], "RPBE": [-0.24, 1.19, 1.1, 3.0, 4.3], "bonds_at_the_saddle": "C–H 1.57 Å", "log10_prefactor": 13.4}, {"step": "C2H4* → C2H4(g)", "times": "19", "rev-vdW-DF2": [1.8, 1.8, -2.3, 0.9, 3.2], "r²SCAN+rVV10": [1.92, 1.92, -3.7, -0.2, 2.2], "optB88-vdW": [1.85, 1.85, -2.9, 0.5, 2.8], "RPBE": [1.25, 1.25, 3.5, 5.8, 7.3], "log10_prefactor": 16.7}, {"step": "2 H* → H2*", "times": "19/2", "rev-vdW-DF2": [1.0, 1.2, 0.7, 2.9, 4.5], "r²SCAN+rVV10": [1.13, 1.35, -0.9, 1.6, 3.4], "optB88-vdW": [1.07, 1.28, -0.2, 2.2, 3.9], "RPBE": [0.84, 1.16, 1.1, 3.3, 4.8], "bonds_at_the_saddle": "H–H 0.83 Å", "log10_prefactor": 13.5}, {"step": "H2* → H2(g)", "times": "19/2", "rev-vdW-DF2": [0.04, 0.04, 11.3, 11.2, 11.1], "r²SCAN+rVV10": [0.03, 0.03, 11.4, 11.3, 11.2], "optB88-vdW": [0.05, 0.05, 11.2, 11.1, 11.0], "RPBE": [0.0, 0.0, 11.7, 11.5, 11.4], "log10_prefactor": 11.5}, {"step": "Ni* → Ni(s)", "times": "5", "reaction_energy_eV": {"rev-vdW-DF2": 0.21, "r²SCAN+rVV10": -0.05, "optB88-vdW": 0.28, "RPBE": 0.38}}, {"step": "1/3 Ni(s) + Al* → 1/3 NiAl3(s)", "times": "15", "reaction_energy_eV": {"rev-vdW-DF2": -0.03, "r²SCAN+rVV10": -0.04, "optB88-vdW": 0.03, "RPBE": -0.04}}, {"step": "5/12 NiAl3(s) → 1/12 Ni5Al3(s) + Al*", "times": "12", "reaction_energy_eV": {"rev-vdW-DF2": -0.21, "r²SCAN+rVV10": -0.19, "optB88-vdW": -0.27, "RPBE": -0.19}}]}]}, "competing_reactions": {"fastest_steps_of_each_reactant_and_ligand": {"Ni(CH2CHCH2)(Cp)*": [{"step": "Ni(CH2CHCH2)(Cp)* → Ni(Cp)* + CH2CHCH2*", "values": "as above"}, {"step": "Ni(CH2CHCH2)(Cp)* → Ni(CH2CHCH2)* + (Cp)*", "rev-vdW-DF2": [0.18, 10.4, 10.9, 11.2], "r²SCAN+rVV10": [-1.31, 0.18, 10.4, 10.9, 11.2], "optB88-vdW": [-1.22, 0.18, 10.5, 10.9, 11.2], "RPBE": [-1.4, 0.02, 12.1, 12.3, 12.4], "bonds_at_the_saddle": "Ni–C 2.69 Å", "log10_prefactor": 12.5}, {"step": "Ni(CH2CHCH2)(Cp)* → Ni(CH2CHCH)(Cp)* + H*", "rev-vdW-DF2": [-0.39, 0.78, 5.1, 6.4, 7.3], "r²SCAN+rVV10": [-0.42, 0.88, 4.0, 5.5, 6.6], "optB88-vdW": [-0.43, 0.75, 5.4, 6.7, 7.5], "RPBE": [-0.36, 0.68, 6.1, 7.2, 8.0], "bonds_at_the_saddle": "C–H 1.42 Å", "log10_prefactor": 13.3}, {"step": "Ni(CH2CHCH2)(Cp)* → Ni(CH2CHCH2)Cp(g)", "rev-vdW-DF2": [3.69, 3.69, -21.4, -14.4, -9.6], "r²SCAN+rVV10": [3.88, 3.88, -23.5, -16.1, -11.0], "optB88-vdW": [3.78, 3.78, -22.4, -15.2, -10.2], "RPBE": [1.91, 1.91, -2.5, 1.2, 3.7], "log10_prefactor": 18.0}], "Al(C2H5)3*": [{"step": "Al(C2H5)3* → Al(C2H5)2* + C2H5*", "values": "as above"}, {"step": "Al(C2H5)3* → Al(C2H5)3(g)", "rev-vdW-DF2": [1.5, 1.5, 3.0, 5.6, 7.5], "r²SCAN+rVV10": [1.7, 1.7, 0.9, 3.9, 6.0], "optB88-vdW": [1.53, 1.53, 2.7, 5.4, 7.3], "RPBE": [0.19, 0.19, 13.0, 13.1, 13.1], "log10_prefactor": 18.8}], "CH2CHCH2*": [{"step": "CH2CHCH2* → CH2CHCH* + H*", "rev-vdW-DF2": [-0.01, 1.28, 1.6, 3.7, 5.2], "r²SCAN+rVV10": [0.04, 1.34, 1.0, 3.2, 4.8], "optB88-vdW": [-0.06, 1.29, 1.4, 3.6, 5.1], "RPBE": [0.08, 1.29, 1.5, 3.6, 5.1], "bonds_at_the_saddle": "C–H 1.57 Å", "log10_prefactor": 15.0}], "(Cp)*": [{"step": "(Cp)* → cyclo[CCHCHCHCH]* + H*", "rev-vdW-DF2": [0.23, 1.55, -2.0, 0.6, 2.5], "r²SCAN+rVV10": [0.15, 1.56, -2.1, 0.6, 2.5], "optB88-vdW": [0.21, 1.63, -2.8, 0.0, 1.9], "RPBE": [0.24, 1.66, -3.2, -0.3, 1.7], "bonds_at_the_saddle": "C–H 1.52 Å", "log10_prefactor": 14.3}, {"step": "(Cp)* → CHCHCHCHCH*", "rev-vdW-DF2": [0.13, 1.61, -3.2, -0.3, 1.8], "r²SCAN+rVV10": [0.11, 1.66, -3.7, -0.7, 1.4], "optB88-vdW": [0.05, 1.55, -2.5, 0.3, 2.3], "RPBE": [0.16, 1.61, -3.2, -0.3, 1.8], "bonds_at_the_saddle": "C–C 2.47 Å", "log10_prefactor": 13.9}], "C2H5*": [{"step": "C2H5* → C2H4* + H*", "values": "as above"}, {"step": "C2H5* → CH3CH* + H*", "rev-vdW-DF2": [-0.15, 1.28, 0.4, 2.5, 4.0], "r²SCAN+rVV10": [-0.12, 1.34, -0.3, 2.0, 3.5], "optB88-vdW": [-0.2, 1.32, -0.1, 2.1, 3.6], "RPBE": [-0.05, 1.38, -0.7, 1.6, 3.2], "bonds_at_the_saddle": "C–H 1.62 Å", "log10_prefactor": 13.7}, {"step": "C2H5* → CH2* + CH3*", "rev-vdW-DF2": [-0.59, 1.72, -4.5, -1.4, 0.7], "r²SCAN+rVV10": [-0.64, 1.81, -5.5, -2.2, 0.1], "optB88-vdW": [-0.67, 1.72, -4.5, -1.4, 0.7], "RPBE": [-0.54, 1.86, -5.9, -2.6, -0.3], "bonds_at_the_saddle": "C–C 2.16 Å", "log10_prefactor": 13.7}]}, "the_precursor_alone": {"about": "One dose and purge of the precursor on the clean face at 400 °C, in rev-vdW-DF2's simulation.", "gases_given_off_less_taken_up_per_nm2": {"H2(g)": 4.8, "Ni(CH2CHCH2)Cp(g)": -4.7, "AlCp(g)": 4.1, "C2H2(g)": 0.69, "CpH(g)": 0.3, "CH3CHCH2(g)": 0.071}, "left_on_each_nm2": {"Ni*": 7.2, "CHCHCH*": 4.0, "C*": 0.68, "Al(Cp)*": 0.27, "CHCHCHCCH*": 0.079}, "one_of_its_routes": "5/2 NiAl(s) + Ni(CH2CHCH2)Cp(g) → 1/2 Ni5Al3(s) + AlCp(g) + Ni* + CHCHCH* + H2(g)", "steps": [{"step": "Ni(CH2CHCH2)Cp(g) → Ni(CH2CHCH2)(Cp)*", "values": "as above"}, {"step": "Ni(CH2CHCH2)(Cp)* → Ni(CH2CHCH2)* + (Cp)*", "values": "as above"}, {"step": "Ni(CH2CHCH2)* → Ni(CH2CHCH)* + H*", "rev-vdW-DF2": [-0.04, 0.85, 5.7, 7.0, 7.9], "r²SCAN+rVV10": [-0.02, 0.91, 5.0, 6.4, 7.4], "optB88-vdW": [-0.12, 0.84, 5.7, 7.0, 7.9], "RPBE": [-0.03, 0.93, 4.8, 6.2, 7.3], "bonds_at_the_saddle": "C–H 1.66 Å", "log10_prefactor": 14.4}, {"step": "Ni(CH2CHCH)* → Ni* + CH2CHCH*", "rev-vdW-DF2": [-0.01, 0.45, 8.5, 9.3, 9.9], "r²SCAN+rVV10": [0.32, 0.66, 6.3, 7.5, 8.3], "optB88-vdW": [-0.15, 0.37, 9.4, 10.0, 10.5], "RPBE": [-0.01, 0.5, 8.0, 8.9, 9.5], "bonds_at_the_saddle": "Ni–C 2.71 Å", "log10_prefactor": 13.3}, {"step": "CH2CHCH* → CHCHCH* + H*", "rev-vdW-DF2": [-0.62, 0.88, 5.4, 6.9, 7.9], "r²SCAN+rVV10": [-0.79, 0.89, 5.3, 6.8, 7.8], "optB88-vdW": [-0.67, 0.88, 5.5, 6.9, 7.9], "RPBE": [-0.6, 0.88, 5.4, 6.9, 7.9], "bonds_at_the_saddle": "C–H 1.64 Å", "log10_prefactor": 14.6}, {"step": "2 H* → H2*", "values": "as above"}, {"step": "H2* → H2(g)", "values": "as above"}, {"step": "5/2 NiAl(s) → 1/2 Ni5Al3(s) + Al*", "reaction_energy_eV": {"rev-vdW-DF2": 0.49, "r²SCAN+rVV10": 0.64, "optB88-vdW": 0.39, "RPBE": 0.51}}, {"step": "Al* + (Cp)* → Al(Cp)*", "rev-vdW-DF2": [0.95, 1.54, -3.4, -0.5, 1.5], "r²SCAN+rVV10": [1.11, 1.71, -5.2, -2.1, 0.2], "optB88-vdW": [0.94, 1.53, -3.3, -0.5, 1.5], "RPBE": [1.07, 1.58, -3.8, -0.9, 1.2], "bonds_at_the_saddle": "Al–C 2.66 Å", "log10_prefactor": 13.0}, {"step": "Al(Cp)* → AlCp(g)", "rev-vdW-DF2": [2.57, 2.57, -9.3, -4.5, -1.2], "r²SCAN+rVV10": [2.79, 2.79, -11.6, -6.4, -2.8], "optB88-vdW": [2.61, 2.61, -9.7, -4.8, -1.4], "RPBE": [1.37, 1.37, 3.5, 6.0, 7.8], "log10_prefactor": 18.1}]}, "by_thermodynamics": {"about": "Each reactant's most favourable overall reaction by itself or with the film, whatever its rate, among the calculated solids and this network's gases, by rev-vdW-DF2's free energy at 300 °C.", "Ni(CH2CHCH2)Cp": {"reaction": "3/2 NiAl(s) + Ni(CH2CHCH2)Cp(g) → 1/2 Ni5Al3(s) + 11/2 C(s) + 5/2 CH4(g)", "electronic energy, and free energy at 200, 300 and 400 °C with each gas at 1 bar, in eV": {"rev-vdW-DF2": [-4.69, -5.39, -5.53, -5.65], "r²SCAN+rVV10": [-4.73, -5.43, -5.56, -5.68], "optB88-vdW": [-4.82, -5.52, -5.65, -5.78], "RPBE": [-3.86, -4.56, -4.69, -4.82]}, "agreement": "The functionals agree on the sign at 300 °C, where they differ by up to 0.96 eV, or 18% of its mean size."}, "Al(C2H5)3": {"reaction": "2 NiAl(s) + Al(C2H5)3(g) → Ni2Al3(s) + 9/4 C(s) + 15/4 CH4(g)", "electronic energy, and free energy at 200, 300 and 400 °C with each gas at 1 bar, in eV": {"rev-vdW-DF2": [-2.68, -4.12, -4.39, -4.65], "r²SCAN+rVV10": [-2.75, -4.18, -4.45, -4.71], "optB88-vdW": [-2.64, -4.08, -4.34, -4.6], "RPBE": [-2.52, -3.95, -4.22, -4.48]}, "agreement": "The functionals agree on the sign at 300 °C, where they differ by up to 0.23 eV, or 5% of its mean size."}}, "decomposition_in_the_gas": {"method": "Single points in Gaussian bases in our DFT code, on PBE0-D3(BJ) structures, for the single steps that a search with the learned potential OrbMol-v2 found likeliest. Saddles have transition-state theory's rates, and bonds that break without one a ceiling, from rejoining at every collision. The rates are for 10 Pa of the vapour in 100 Pa of N2, and are forward ones alone, so less is lost where the products rejoin. Surfaces, chains and routes of several steps aren't counted, and can be far faster. Against 5 measured rates of silanes' and aluminium alkyls' eliminations at high pressure, the rates were off by a mean factor of 18.1 in ωB97M-V, 19.8 in PBE0-D3(BJ) and 86.0 in r²SCAN-D4. As free-energy barriers, in ωB97M-V, 8 differences between them of over 0.2 eV (0.68 on average) were 29% off, and 100% had the right sign. So ωB97M-V missed our pass mark (tenfold, with differences under 50% off and 85% right in sign). No transition metal's rate was checked, nor the slowing at low pressure. These rates aren't in the simulation.", "Ni(CH2CHCH2)Cp": {"fastest_at_400_°C": "Ni(CH2CHCH2)Cp → NiHCp + CH2CCH2", "doubts": ["Some of these results are doubtful; see the notes after them."], "log10 of a ceiling on the calculated channels' forward rate per second at 200, 300 and 400 °C": {"ωB97M-V": [-7.3, -2.6, 0.7], "PBE0-D3(BJ)": [-8.6, -3.6, -0.2], "r²SCAN-D4": [-12.4, -6.8, -2.9], "ωB97M(2)": [-23.1, -15.6, -10.4], "CCSD(T)": [-15.0, -8.9, -4.7]}, "notes_on_the_results": {"doubts": ["The fastest channel, Ni(CH2CHCH2)Cp → NiHCp + CH2CCH2, needs a change of spin, so its real rate may be lower by many powers of ten.", "ωB97M-V's energy of Ni(CH2CHCH2)Cp → NiHCp + CH2CCH2 is 70 kJ/mol below CCSD(T)'s 337 (both electronic), so the main value is unsure.", "The energy of Ni(CH2CHCH2)Cp → NiHCp + CH2CCH2 by ωB97M(2) lies 97 kJ/mol outside the other functionals' 267 to 313 (all electronic). Either side may be wrong."]}}, "Al(C2H5)3": {"fastest_at_400_°C": "Al(C2H5)3 → AlH(C2H5)2 + C2H4", "log10 of the calculated channels' forward rate per second at 200, 300 and 400 °C": {"ωB97M-V": [-1.5, 1.0, 2.8], "PBE0-D3(BJ)": [-0.8, 1.6, 3.3], "r²SCAN-D4": [0.5, 2.6, 4.2], "ωB97M(2)": [-2.0, 0.6, 2.4], "CCSD(T)": [-1.8, 0.8, 2.6]}}}}, "simulated_growth": {"about": "Simulated every 25 °C. Growth is the metal's atoms a nm² in the last cycle, and counts from 0.15. It's unlimited, as in chemical vapour deposition, if it's over 30 or if a dose of the precursor by itself still deposits over a quarter as much after 200 to 1,900 s of it, on the shared steps, which lack any traps or routes that this cycle's add. That deposit may then still be changing, by tenfold or more. What one reactant deposits otherwise is named at about that share, and etching is a net loss of the metal. Such rates assume an endless supply of gas. Self-limited growth needn't be saturated, since the cycle may clear the residues that stop a reactant by itself. A window is where growth is self-limited, the metal's share of the deposit is within 9 at.% of the film's, the precursor doesn't go on depositing with its residues, and no foreign solid is named. One is named only if it's favoured at the end of every dose (in unlimited growth, of the precursor's), among the elements and the incomplete set of compounds, nearly all binary, that were calculated. The face also has to hold over one atom a nm² of each of its foreign elements, even if only in whole ligands, so a solid may be favoured within a window too. Of several, the one that gains most for each of its atoms is named, though another may be more stable. Where the cycles swing, and no solid passes that test in all of them, one that passes it in over half of them is named. All four functionals put every checked deposition from a halide, a carbonyl or RuO4 too far uphill, by about half of its enthalpy's mean size, so a lack of growth, or etching, may be false even where they agree.", "doubt": "Any metal from the precursor by itself grows at this compound face's rates, though it would soon cover the face, so such growth may be false. As the precursor lands, a ligand already lets go of much of its hold on the metal, so its binding includes that, and its first barriers aren't those of the whole molecule. Whether a search finds such a form is partly chance, and can make similar precursors' binding differ by over 2 eV. The precursor's carbon has no sink in the model's main runs, so any that stays shuts the face, and limits the growth by assumption. A lack of deposition by the precursor alone, or a window's upper end, is therefore no sign that it's stable. In the other limit, if its carbon can also become graphite with no barrier, which may be too easy, the precursor alone first goes on depositing at 450 °C in rev-vdW-DF2. Only bare C atoms and chains become graphite, so any other fragments can jam the face, and delay that by over 100 K. At 200 and 400 °C in rev-vdW-DF2; 125 °C in r²SCAN+rVV10; 350 °C in optB88-vdW the cycles don't settle, but swing, and their mean is given. Such swings need the model's uniform layer, and may not be real. In rev-vdW-DF2 at 350 and 400 °C a dose converts or removes nearly all of the main solid in the one layer within reach, so with a deeper reach it might go on.", "rev-vdW-DF2": {"outcomes": {"50 °C": "no growth of NiAl", "75 to 150 °C": "no growth of NiAl, with solid C favoured; the co-reactant by itself, from the clean face, goes on depositing its own metal", "175 °C": "growth, off the film's composition, with solid C favoured; the co-reactant by itself, from the clean face, goes on depositing its own metal", "200 to 225 °C": "growth, with solid C favoured; the co-reactant by itself, from the clean face, goes on depositing its own metal", "250 to 275 °C": "no growth of NiAl, with solid C favoured; the co-reactant by itself, from the clean face, goes on depositing its own metal", "300 to 325 °C": "growth, with solid C favoured; the co-reactant by itself, from the clean face, goes on depositing its own metal", "350 °C": "growth, with solid C favoured; a dose converts or removes nearly all of the main solid within reach, so the amounts may depend on that assumed depth; the co-reactant by itself, from the clean face, goes on depositing its own metal", "375 °C": "growth, off the film's composition, with solid C favoured; the co-reactant by itself, from the clean face, goes on depositing its own metal", "400 to 575 °C": "the cycles deposit an excess of the co-reactant's metal, off the film's composition, with solid C favoured; a dose converts or removes nearly all of the main solid within reach, so the amounts may depend on that assumed depth; the co-reactant by itself, from the clean face, goes on depositing its own metal", "600 to 625 °C": "the cycles deposit an excess of the co-reactant's metal, off the film's composition, with solid C favoured; a dose converts or removes nearly all of the main solid within reach, so the amounts may depend on that assumed depth; the co-reactant by itself, from the clean face, goes on depositing its own metal; the precursor by itself deposits more if its residues can form Ni3C (which is unstable to its elements at 300 °C, and so stands for an impure film)", "650 °C": "unlimited growth, off the film's composition, with solid C favoured; a dose converts or removes nearly all of the main solid within reach, so the amounts may depend on that assumed depth; the co-reactant by itself, from the clean face, goes on depositing its own metal; the precursor by itself deposits more if its residues can form Ni3C (which is unstable to its elements at 300 °C, and so stands for an impure film)"}, "°C": [100, 150, 200, 250, 300, 350, 400], "Ni in a cycle": [0.022, 0.014, 0.39, 0.14, 0.26, 2.5, 4.1], "Al in a cycle": [-0.0078, 0, 0.32, 0.14, 0.28, 3.2, 4000], "Ni from the precursor alone, with no sink for its carbon": [0, 0, 0, 0, 0, -0.0083, 0], "Ni from the precursor alone, if its residues can form solids, and its carbon graphite, with no barrier": [0, 0, 0, 0, 0, -0.034, 0.026], "atoms from Al(C2H5)3 alone, in one dose after a long exposure of the clean face": [5.7, 120, 1100, 1600, 5900, 15000, 33000], "still_changing_in_the_last_cycle": "125 to 175 and 225 to 300 °C", "earlier_cycles_that_did_grow_where_the_last_doesn't,_if_ten_or_more": {"150 °C": 28, "250 °C": 94, "275 °C": 82}, "where_the_layer_swings_from_cycle_to_cycle_so_that_the_last_ones'_mean_is_given": "200 and 400 °C", "C left in broken ligands by its first dose": [9.6, 10, 12, 13, 14, 14, 13], "at_150_°C_where_the_cycles_give_no_growth": {"left_on_each_nm2": {"Ni*": 9.2, "CHCHCH*": 4.6, "Al(CH2CHCH2)(C2H5)*": 0.94, "H*": 0.67}, "most_limiting_step": "C2H5* → C2H4* + H*, in the dose and purge of Al(C2H5)3. Its barrier on the bare face is 1.01 eV. Made ten times faster both ways, it raises the growth a few cycles later from 0.016 to 0.085, the most of 19 tried that pile up no residue. Over the last 20 of 200 more cycles the mean growth is 0.19 with that haste, and 0.091 without."}}, "r²SCAN+rVV10": {"outcomes": {"50 to 75 °C": "no growth of NiAl", "100 to 325 °C": "no growth of NiAl, with solid C favoured; the co-reactant by itself, from the clean face, goes on depositing its own metal", "350 to 400 °C": "growth, off the film's composition, with solid C favoured; the co-reactant by itself, from the clean face, goes on depositing its own metal", "425 °C": "the cycles deposit an excess of the co-reactant's metal, off the film's composition, with solid C favoured; the co-reactant by itself, from the clean face, goes on depositing its own metal", "450 to 625 °C": "the cycles deposit an excess of the co-reactant's metal, off the film's composition, with solid C favoured; a dose converts or removes nearly all of the main solid within reach, so the amounts may depend on that assumed depth; the co-reactant by itself, from the clean face, goes on depositing its own metal", "650 °C": "the cycles deposit an excess of the co-reactant's metal, off the film's composition, with solid C favoured; a dose converts or removes nearly all of the main solid within reach, so the amounts may depend on that assumed depth; the co-reactant by itself, from the clean face, goes on depositing its own metal; the precursor by itself deposits more if its residues can form Ni3C (which is unstable to its elements at 300 °C, and so stands for an impure film)"}, "°C": [100, 150, 200, 250, 300, 350, 400], "Ni in a cycle": [0, 0.026, 0.021, 0.0099, 0.049, 0.38, 1.3], "Al in a cycle": [0, 0.026, 0.013, 0.014, 0.073, 0.57, 2.1], "Ni from the precursor alone, with no sink for its carbon": [0, 0, 0, 0, 0, 0, 0.0055], "Ni from the precursor alone, if its residues can form solids, and its carbon graphite, with no barrier": [0, 0, 0, 0, 0, 0, 0.016], "atoms from Al(C2H5)3 alone, in one dose after a long exposure of the clean face": [0.73, 24, 380, 2500, 9700, 20000, 28000], "still_changing_in_the_last_cycle": "150 to 250, 300 and 400 °C", "earlier_cycles_that_did_grow_where_the_last_doesn't,_if_ten_or_more": {"250 °C": 13, "325 °C": 27}, "where_the_layer_swings_from_cycle_to_cycle_so_that_the_last_ones'_mean_is_given": "125 and 425 °C", "C left in broken ligands by its first dose": [9.6, 10, 11, 13, 14, 14, 14], "at_325_°C_where_the_cycles_give_no_growth": {"left_on_each_nm2": {"Al(C2H5)*": 4.7, "CHCHCH*": 4.1, "Al*": 4.0, "CHCHCHCCH*": 0.54}, "most_limiting_step": "cyclo[CCHCHCHCH]* + H* → (Cp)*, in the dose and purge of Al(C2H5)3. Its barrier on the bare face is 1.41 eV. Made ten times faster both ways, it raises the growth a few cycles later from 0.13 to 1.9, the most of 20 tried that pile up no residue. Over the last 20 of 200 more cycles the mean growth is 0.51 with that haste, and 0.12 without."}}, "optB88-vdW": {"outcomes": {"50 °C": "no growth of NiAl", "75 °C": "no growth of NiAl, with solid C favoured", "100 to 175 °C": "no growth of NiAl, with solid C favoured; the co-reactant by itself, from the clean face, goes on depositing its own metal", "200 to 250 °C": "growth, off the film's composition, with solid C favoured; the co-reactant by itself, from the clean face, goes on depositing its own metal", "275 to 375 °C": "growth, with solid C favoured; the co-reactant by itself, from the clean face, goes on depositing its own metal", "400 °C": "growth, off the film's composition, with solid C favoured; a dose converts or removes nearly all of the main solid within reach, so the amounts may depend on that assumed depth; the co-reactant by itself, from the clean face, goes on depositing its own metal", "425 °C": "the cycles deposit an excess of the co-reactant's metal, off the film's composition, with solid C favoured; the co-reactant by itself, from the clean face, goes on depositing its own metal", "450 to 575 °C": "the cycles deposit an excess of the co-reactant's metal, off the film's composition, with solid C favoured; a dose converts or removes nearly all of the main solid within reach, so the amounts may depend on that assumed depth; the co-reactant by itself, from the clean face, goes on depositing its own metal", "600 to 625 °C": "the cycles deposit an excess of the co-reactant's metal, off the film's composition, with solid C favoured; a dose converts or removes nearly all of the main solid within reach, so the amounts may depend on that assumed depth; the co-reactant by itself, from the clean face, goes on depositing its own metal; the precursor by itself deposits more if its residues can form Ni3C (which is unstable to its elements at 300 °C, and so stands for an impure film)", "650 °C": "unlimited growth, off the film's composition, with solid C favoured; a dose converts or removes nearly all of the main solid within reach, so the amounts may depend on that assumed depth; the co-reactant by itself, from the clean face, goes on depositing its own metal; the precursor by itself deposits more if its residues can form Ni3C (which is unstable to its elements at 300 °C, and so stands for an impure film)"}, "°C": [100, 150, 200, 250, 300, 350, 400], "Ni in a cycle": [0, 0, 0.19, 0.53, 1.4, 1.8, 3.3], "Al in a cycle": [0, 0, 0, 0.33, 1.4, 1.8, 5.0], "Ni from the precursor alone, with no sink for its carbon": [-0.0077, 0, 0, 0, 0, -0.0096, 0], "Ni from the precursor alone, if its residues can form solids, and its carbon graphite, with no barrier": [-0.0077, 0, 0, 0, 0, 0.017, 0.061], "atoms from Al(C2H5)3 alone, in one dose after a long exposure of the clean face": [0.73, 22, 240, 250, 940, 2200, 5500], "still_changing_in_the_last_cycle": "175 and 225 to 275 °C", "where_the_layer_swings_from_cycle_to_cycle_so_that_the_last_ones'_mean_is_given": "350 °C", "C left in broken ligands by its first dose": [6.8, 10, 13, 14, 14, 14, 13], "at_175_°C_where_the_cycles_give_no_growth": {"left_on_each_nm2": {"Ni*": 12, "CHCHCH*": 4.7, "H*": 0.77, "Al(C2H5)2(Cp)*": 0.7}, "most_limiting_step": "C2H5* → C2H4* + H*, in the dose and purge of Al(C2H5)3. Its barrier on the bare face is 1.07 eV. Made ten times faster both ways, it raises the growth a few cycles later from 0.093 to 0.32, the most of 8 tried that pile up no residue. Over the last 20 of 200 more cycles the mean growth is 0.17 with that haste, and 0.059 without."}}, "RPBE": {"outcomes": {"50 to 75 °C": "no growth of NiAl", "100 °C": "no growth of NiAl, with solid C favoured", "125 °C": "no growth of NiAl, with solid C favoured; the co-reactant by itself, from the clean face, goes on depositing its own metal", "150 to 175 °C": "no growth of NiAl, with solid C favoured", "200 to 450 °C": "no growth of NiAl, with solid C favoured; the co-reactant by itself, from the clean face, goes on depositing its own metal", "475 to 575 °C": "growth, off the film's composition, with solid C favoured; the co-reactant by itself, from the clean face, goes on depositing its own metal", "600 °C": "growth, off the film's composition, with solid C favoured; a dose converts or removes nearly all of the main solid within reach, so the amounts may depend on that assumed depth; the co-reactant by itself, from the clean face, goes on depositing its own metal", "625 °C": "growth, off the film's composition, with solid C favoured; a dose converts or removes nearly all of the main solid within reach, so the amounts may depend on that assumed depth; the co-reactant by itself, from the clean face, goes on depositing its own metal; the precursor by itself deposits more if its residues can form Ni3C (which is unstable to its elements at 300 °C, and so stands for an impure film)", "650 °C": "unlimited growth, off the film's composition, with solid C favoured; a dose converts or removes nearly all of the main solid within reach, so the amounts may depend on that assumed depth; the co-reactant by itself, from the clean face, goes on depositing its own metal; the precursor by itself deposits more if its residues can form Ni3C (which is unstable to its elements at 300 °C, and so stands for an impure film)"}, "°C": [100, 150, 200, 250, 300, 350, 400], "Ni in a cycle": [0, 0, 0, 0, 0.015, 0.024, 0], "Al in a cycle": [0, 0, 0, 0, 0.015, 0.028, 0], "Ni from the precursor alone, with no sink for its carbon": [0, 0, 0, 0, 0, -0.0076, 0], "Ni from the precursor alone, if its residues can form solids, and its carbon graphite, with no barrier": [0, 0, 0, 0, 0, -0.014, 0.017], "atoms from Al(C2H5)3 alone, in one dose after a long exposure of the clean face": [0.1, 0.02, 0.48, 6.7, 12, 14, 17], "still_changing_in_the_last_cycle": "325 to 375 and 425 °C", "earlier_cycles_that_did_grow_where_the_last_doesn't,_if_ten_or_more": {"350 °C": 18, "400 °C": 16}, "C left in broken ligands by its first dose": [9.6, 12, 12, 12, 12, 12, 12], "at_400_°C_where_the_cycles_give_no_growth": {"left_on_each_nm2": {"C*": 8.7, "Al*": 7.2, "Al(C2H5)*": 4.7, "CHCHCHCCH*": 0.11}, "most_limiting_step": "None was confirmed. Making CHC* + H* → C2H2* ten times faster both ways raises the growth a few cycles later from 0.0026 to 0.0052, the most of 17 tried that pile up no residue, but that gain fades. Over the last 20 of 200 more cycles the mean growth is 0.0034 with that haste, and 0.0027 without. No other step was followed so long."}}, "rev-vdW-DF2, if every adsorbate crowds every other": {"50 to 100 °C": "no growth of NiAl", "125 to 175 °C": "no growth of NiAl, with solid C favoured", "200 to 450 °C": "no growth of NiAl, with solid C favoured; the co-reactant by itself, from the clean face, goes on depositing its own metal", "475 °C": "growth, off the film's composition, with solid C favoured; the co-reactant by itself, from the clean face, goes on depositing its own metal", "500 °C": "the cycles deposit an excess of the co-reactant's metal, off the film's composition, with solid C favoured; the co-reactant by itself, from the clean face, goes on depositing its own metal", "525 °C": "the cycles deposit an excess of the co-reactant's metal, off the film's composition, with solid C favoured; a dose converts or removes nearly all of the main solid within reach, so the amounts may depend on that assumed depth; the co-reactant by itself, from the clean face, goes on depositing its own metal; the precursor by itself deposits more if its residues can form Ni3C (which is unstable to its elements at 300 °C, and so stands for an impure film)", "550 to 650 °C": "unlimited growth, off the film's composition, with solid C favoured; a dose converts or removes nearly all of the main solid within reach, so the amounts may depend on that assumed depth; the co-reactant by itself, from the clean face, goes on depositing its own metal"}}, "one_simulated_cycle": {"about": "Cycle 100 of rev-vdW-DF2's simulation at 175 °C, on each nm². Only the largest amounts are given.", "doses": [{"dose": "Ni(CH2CHCH2)Cp", "gases_given_off_less_taken_up": {"Ni(CH2CHCH2)Cp(g)": -0.2, "H2(g)": 0.061}, "left_after_its_purge": {"Ni*": 7.0, "CHCHCH*": 4.6, "Al(CH2CHCH2)(C2H5)*": 1.4, "Al(C2H5)2(Cp)*": 0.52, "H*": 0.31, "Al(C2H5)(Cp)*": 0.14}, "change_in_solids": {}}, {"dose": "Al(C2H5)3", "gases_given_off_less_taken_up": {"C2H4(g)": 0.65, "Al(C2H5)3(g)": -0.49, "H2(g)": 0.24, "Al(C2H5)2Cp(g)": 0.2, "Al(CH2CHCH2)(C2H5)2(g)": 0.2, "C2H6(g)": 0.036}, "left_after_its_purge": {"Ni*": 6.9, "CHCHCH*": 4.6, "Al(CH2CHCH2)(C2H5)*": 1.2, "Al(C2H5)2(Cp)*": 0.47, "H*": 0.43, "Al(C2H5)*": 0.39}, "change_in_solids": {"Ni5Al3(s)": 0.027}}], "atoms_still_piling_up_in_each_cycle": {"Ni": 0.035}}, "simulated_window_up_to_400_°C": {"rev-vdW-DF2": "none", "r²SCAN+rVV10": "none", "optB88-vdW": "none", "RPBE": "none", "agreement": "No functional has one.", "rev-vdW-DF2, if every adsorbate crowds every other": "none"}}